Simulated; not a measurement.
{"formula": "NbVAu", "space_group": "P-1", "property": "Mössbauer parameters", "of": {"nucleus": "197Au"}, "method": {"name": "r²SCAN", "program": "dft", "known_error": "Those of linear gold(I) were 11 to 38% too small, and those of square-planar gold(III) up to 1.9 mm/s off, most of all where the measured one is near zero. These runs use the DFT code's usual PAW data, as the ground state did."}, "notes": ["The hyperfine field rests on the calculated magnetic order, leaves out its orbital and dipolar parts, which can be as large, and isn't given as a value. It has hardly been tested at this nucleus, and may be several times off.", "Spin–orbit coupling is left out, which can move the gradients at and beside Au. In our tests it moved some heavy elements' by next to nothing, and Bi's in Bi₂Se₃ by over half.", "The gradients are those of the magnetic state, whose order, uneven filling of the orbitals or slight distortion can give a site a gradient or an asymmetry that the structure's symmetry forbids.", "Where the asymmetry is near 1, the signs and Vzz's axis say little.", "The line was fitted to shifts from −1.47 to +2.45 mm/s, so one outside that range may be further off."], "caution": "The crystal's structure or ground state is in some doubt; see the notes after the results.", "structure": {"cell": {"a": 2.732, "b": 5.546, "c": 6.861, "alpha": 98.37, "beta": 99.89, "gamma": 102.46}, "sites": [["Nb", "2i", 0.1806, 0.0903, 0.3344], ["V", "2i", 0.1524, 0.5845, 0.3468], ["Au", "2i", 0.4519, 0.7426, 0.0082]], "relaxed_in": "r²SCAN", "starting_structure": "a calculated one from the Alexandria database"}, "values": {"sites": {"Au": {"isomer_shift_mm_per_s": null, "quadrupole_splitting_mm_per_s": 1.61, "Vzz_1e21_V_per_m2": 13.6, "asymmetry": 0.86, "Vzz_axis": "at 67° to its shortest bond (to Au)", "contact_hyperfine_field_T": null}}}, "ground_state": {"method": "r²SCAN", "program": "dft", "energy_above_hull_meV_per_atom": 87, "magnetic_order": "antiferromagnetic"}, "notes_on_the_results": {"notes": ["The parameters are for atoms at rest. Velocities are for the γ ray of 77.3 keV. The splitting has the sign of eQVzz, for the ground level's tabulated quadrupole moment Q of +547 mb (Stone, IAEA, INDC(NDS)-0833, 2021).", "At Au the isomer shift comes out as +3.04 mm/s.", "At Au the calculation gives a contact hyperfine field of zero.", "By Löwdin's projections in the DFT code, Au's d orbitals hold 9.59 electrons, and dxy + dx²−y² − (dxz + dyz)/2 − dz² is −0.03, with z along the axis of Vzz. These counts move charge from anions to cations, so they compare only between sites with like neighbours, and to about 0.03 electron. A positive imbalance makes Vzz more positive, but uneven p orbitals, which aren't counted, often outweigh it.", "The isomer shift is against a source in Pt, from the density at the nucleus by a straight line that is fitted to the measured shifts of 12 sites. It misses those by nearly a fifth of their range, so the shift isn't given as a value.", "The remaining notes are on the crystal's structure and ground state.", "Only some starts reach its moments, and DFT often gives such a metal moments that the real one lacks, so this one's may not be real."]}, "run_times": {"this_property": ["r²SCAN single point with electric field gradients (12 atoms, 960 k-points, spin-polarised): 3.5 min on 16 vCPUs (Intel Xeon).", "r²SCAN single point with electric field gradients on a coarser k-mesh as a check (12 atoms, 480 k-points, spin-polarised): 3.6 min on 16 vCPUs (Intel Xeon).", "r²SCAN single point (12 atoms, 504 k-points, spin-polarised): 1.7 min on 16 vCPUs (AMD EPYC).", "Together these used 2.4 vCPU-hours."]}}